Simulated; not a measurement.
{"formula": "PbGaPuO5", "space_group": "C2/c", "property": "effective masses", "method": {"name": "r²SCAN without spin–orbit coupling or phonons, as the bare bands' conductivity masses, averaged over each edge's carriers at 300 K", "program": "The DFT code and BoltzTraP2 26.3.1"}, "notes": ["A carrier's mass is the harmonic mean over directions.", "The distance to the next band is the least at one k-point, among the states within 0.1 eV of the edge.", "A density-of-states mass is that of one band with both spins which would hold as many carriers.", "The moments are held in their order, which a real crystal may have lost at 300 K. Another order, even of nearly the same energy, can halve or double a heavy mass.", "Values are capped at 50 mₑ. A heavier mass is only rough, and the interpolation's noise can make it far too light.", "In reality an actinide's 5f bands are much changed by spin–orbit coupling and by correlation, which are left out, so the figures for any edge that is made of them are only a rough guide.", "Coordinates of k are in the reciprocal axes of the conventional cell.", "The remaining notes are on the crystal's structure and ground state.", "A partly filled 5f shell has several states in r²SCAN, and a calculation can end in one that is up to 0.1 eV per atom above the lowest, with another gap and another ranking of the magnetic orders.", "r²SCAN puts the filled 5f levels of plutonium too high and the empty ones too low, so the real gap may be much wider than r²SCAN's, as it was by 1.5 to 2 eV in our tests of three dioxides.", "r²SCAN can choose the wrong magnetic order, or give one to a crystal that really has none."], "caution": "Some of these results are doubtful; see the notes after them.", "values": {"electron_mass_mₑ": "over 50", "electron_masses_by_direction_mₑ": {"at 4° from c": 20, "along b": "over 50", "at 4° from the normal to the bc plane": "over 50"}, "electron_density_of_states_mass_mₑ": 17, "effective_density_of_conduction_states_at_300_K_per_cm3": 1.8e+21, "conduction_bottom_at": "Γ", "distance_to_the_next_conduction_band_of_its_spin_eV": 0.0, "distance_to_the_conduction_bottom_of_the_other_spin_eV": 0.43, "hole_mass_mₑ": 4.8, "hole_masses_by_direction_mₑ": {"at 19° from the normal to the bc plane": 2.7, "along b": 7.5, "at 19° from c": 7.9}, "hole_density_of_states_mass_mₑ": 5.0, "effective_density_of_valence_states_at_300_K_per_cm3": 2.8e+20, "valence_top_at": "near k = (0.38, 0, −0.51)", "distance_to_the_next_valence_band_of_its_spin_eV": 0.03, "distance_to_the_valence_top_of_the_other_spin_eV": 0.69}, "structure": {"cell": {"a": 7.093, "b": 9.643, "c": 7.82, "beta": 113.9}, "sites": [["Pb", "4e", 0, 0.3325, 0.25], ["Ga", "4e", 0, 0.6846, 0.25], ["Pu", "4a", 0, 0, 0], ["O", "4e", 0, 0.0803, 0.25], ["O", "8f", 0.1059, 0.2059, 0.6154], ["O", "8f", 0.1895, 0.4372, 0.9147]], "relaxed_in": "r²SCAN", "starting_structure": "a calculated one from the Alexandria database"}, "ground_state": {"method": "r²SCAN", "program": "dft", "energy_above_hull_meV_per_atom": 82, "magnetic_order": "ferromagnetic", "kind_of_order_is_decided_in_this_method": false}, "notes_on_the_results": {"notes": ["Electrons, whose edge lies at Γ: 20.1 mₑ at 4° from c, 240 along b and 390 at 4° from the normal to the bc plane, with a harmonic mean of 53. Their density-of-states mass, that of one band with both spins which would hold as many carriers as all their valleys do, is 17.3 mₑ. At the edge's own wavevector, the next band of its spin lies 0.05 eV higher. Among the states within 0.1 eV of the edge, that vertical distance falls to zero. The other spin's edge lies about 0.43 eV higher.", "HSE06 puts the valence top at Γ, so the holes' masses may differ from these.", "The gap of these bands, 1.06 eV, is well under HSE06's, 2.28, so their edges may be other states than the real ones, or have other shapes.", "The remaining notes are on the crystal's structure and ground state.", "The ground state's moments on plutonium are the spins alone, without the orbital moments that spin–orbit coupling brings. The real moments on plutonium, and their order, may be quite different, or they may vanish.", "The magnetic order is undecided, since the states that were compared may fill their orbitals differently."], "on_the_method": {"known_error": "We have no test on magnets or on bands as narrow as its electrons' and holes', whose masses depend strongly on the functional, and whose real carriers often hop as small polarons."}}, "run_times": {"this_property": ["r²SCAN single point with band energies, 6 runs (16 atoms, 160 k-points, spin-polarised): from 3.8 min (bands at 237 k-points) to 6.2 min (bands at 320 k-points) on 16 vCPUs (Intel Xeon), summing to 30 min.", "BoltzTraP2, band interpolation and Boltzmann transport (16 atoms, 10 bands, 561 irreducible k-points): 9 s on 4 vCPUs (Intel Xeon).", "Together these used 7.9 vCPU-hours."]}}